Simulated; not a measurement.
{"formula": "Na2GeBr4", "space_group": "Pbam", "property": "band gap", "method": {"name": "HSE06, without phonons or spin–orbit coupling, but for the values that name the coupling", "program": "dft", "known_error": "In our tests on 31 oxides and halides of Zn, Cd, Ga, In, Ge, Sn or Sb, HSE06's gap was nearly always narrower than the measured one, by 0.55 eV on average."}, "notes": ["Coordinates of k are in the reciprocal axes of the conventional cell."], "values": {"band_gap_eV": 3.44, "gap_type": "indirect", "valence_top_at": "zone-boundary point k = (0, 0, 0.5)", "conduction_bottom_at": "zone-boundary point k = (0.5, 0.5, 0)", "least_direct_gap_eV": 3.7, "least_direct_gap_at": "zone-boundary point k = (0.5, 0.5, 0)", "band_gap_with_spin_orbit_eV": 3.4}, "structure": {"cell": {"a": 7.448, "b": 12.662, "c": 4.083}, "sites": [["Na", "4g", 0.0985, 0.3175, 0], ["Ge", "2b", 0, 0, 0.5], ["Br", "4g", 0.253, 0.041, 0], ["Br", "4h", 0.1178, 0.7909, 0.5]], "relaxed_in": "r²SCAN+rVV10", "starting_structure": "a calculated one, made by putting other elements into a structure from the Materials Project or the Crystallography Open Database and relaxing it with the learned potential PET-OMat"}, "ground_state": {"method": "r²SCAN+rVV10", "program": "dft", "energy_above_hull_meV_per_atom": 23, "band_gap_eV": 2.89, "magnetic_order": "none"}, "notes_on_the_results": {"notes": ["The gap with spin–orbit coupling is HSE06's, less the 0.04 eV that the coupling takes from the gap in r²SCAN on this structure."]}, "run_times": {"this_property": ["HSE06 single point with band energies (14 atoms, 30 k-points, bands at 7 k-points): 28 s on 16 vCPUs (Intel Xeon).", "r²SCAN single point, 2 runs (14 atoms): 16 s (24 k-points) and 16 s (135 k-points) on 4 vCPUs (Intel Xeon).", "r²SCAN single point with band energies, 2 runs (14 atoms, 24 k-points): 6 s (bands at 68 k-points) and 6 s (bands at 39 k-points) on 16 vCPUs (AMD EPYC).", "r²SCAN single point with band energies (14 atoms, 24 k-points, bands at 10 k-points): 13 s on 4 vCPUs (Intel Xeon).", "r²SCAN+SOC single point with band energies (14 atoms, 24 k-points, with a search for the band edges over many further k-points): 15 s on 16 vCPUs (Intel Xeon).", "Together these used 18 vCPU-minutes.", "Of these, the runs added for a study of the band edges with spin–orbit coupling (methods run: r²SCAN, r²SCAN+SOC) used 10 vCPU-minutes.", "A calculation may also rest on runs that weren't added for it."]}}